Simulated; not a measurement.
{"formula": "Al5O6(BO3)", "space_group": "Cmc2_1", "property": "vacancy", "of": {"defect": "B vacancy", "charge": 0}, "method": {"name": "r²SCAN supercell, relaxed in a fixed cell", "program": "dft", "known_error": "In 25 pure metals the vacancy's energy was 0.3 eV from the measured one on average and up to 1.1 eV off, and five vacancies other than O's in compounds with a gap were 0.2 to 1.1 eV too low; no alloy or metallic compound was checked, and of magnetic compounds only two oxides, whose O vacancies were 0.3 and 0.9 eV too high."}, "notes": ["It is in a supercell of 120 atoms that repeats every 11.1 Å.", "In the compound the chemical potential of B is at most its element's, and wherever it is lower, the vacancy costs less by as much.", "Only the neutral defect was calculated, though in a crystal with a gap a charged one may cost less.", "The remaining notes are on the crystal's structure and ground state.", "The gap in r²SCAN is typically 20 to 30% too narrow, by our tests."], "values": {"formation_energy_with_its_atom_put_in_its_element_eV": 10.88, "the_same_with_no_atom_moved_eV": 12.21, "element_as": "α-rhombohedral B (space group R-3m)", "change_of_net_moment_muB": 1.0}, "structure": {"cell": {"a": 5.678, "b": 14.997, "c": 7.698}, "sites": [["Al", "4a", 0, 0.0563, 0.0001], ["Al", "4a", 0, 0.2031, 0.3508], ["Al", "4a", 0, 0.2444, 0], ["Al", "8b", 0.248, 0.116, 0.6844], ["B", "4a", 0, 0.4847, 0.4623], ["O", "4a", 0, 0.0456, 0.6115], ["O", "4a", 0, 0.1478, 0.1473], ["O", "4a", 0, 0.1695, 0.8161], ["O", "4a", 0, 0.3088, 0.2489], ["O", "4a", 0, 0.4536, 0.0911], ["O", "8b", 0.2104, 0.4523, 0.398], ["O", "8b", 0.2428, 0.1903, 0.4843]], "relaxed_in": "r²SCAN", "starting_structure": "a calculated one from the Materials Project"}, "ground_state": {"method": "r²SCAN", "program": "dft", "energy_above_hull_meV_per_atom": 0, "magnetic_order": "none"}, "notes_on_the_results": {"notes": ["Relaxing moves the nearest atoms: 3 O by between 0.47 Å inwards and 0.21 Å outwards. That counts only the distance from the site, and the whole move is up to 1.23 Å. The distances that shorten by 0.4 Å or more, to under 3.6 Å, are 1 O–O from 2.37 to 1.36 Å, 1 Al–O from 3.31 to 2.76 Å, 1 Al–O from 4.22 to 3.11 Å, 2 Al–O from 4.17 to 3.56 Å and 1 O–O from 4.09 to 3.01 Å.", "The crystal's gap in r²SCAN is 5.63 eV, and the vacancy leaves 2.0 electrons in it, about 0.7 eV above the valence band, and 4.0 electrons in it, about 1.3 eV above the valence band (from 1.1 to 1.6 eV in this cell), and 1.0 empty states in it, about 2.9 eV above the valence band. Further filled levels lie up to about 0.2 eV above the valence band.", "A learned potential (PET-OMat) gave DFT its first guess. It also pushed the atoms around this vacancy to look for other minima, and the lowest that it reached in that way led DFT to a higher form. Four further starting structures for DFT had a new bond between two of the vacancy's anions, or one anion moved into the empty site. One of the second kind gave the lowest form. Also relaxed: the same site from a pushed guess, 0.03 eV higher (its largest move is O's 0.64 Å, its shortest new contact is O–O at 1.32 Å and its highest filled level lies about 1.8 eV above the valence band); the same site from its first guess, 0.28 eV higher (its largest move is O's 0.44 Å and its highest filled level lies about 0.3 eV above the valence band); the same site from a starting structure with bonded anions, 1.07 eV higher (its largest move is O's 1.78 Å, its shortest new contact is O–O at 1.41 Å and its highest filled level lies about 2.0 eV above the valence band)."]}, "run_times": {"this_property": ["The learned potential PET-OMat, relaxations of a supercell with a vacancy (119 atoms, 1 defect position): 1.7 min on 16 vCPUs (Intel Xeon).", "r²SCAN relaxation in a fixed cell, 15 runs (9 k-points): from 48 s (120 atoms, 6 steps) to 4.2 min (119 atoms, spin-polarised, 11 steps) on 16 vCPUs (AMD EPYC), summing to 27 min.", "r²SCAN single point, 18 runs (119 atoms, spin-polarised): from 49 s to 2.7 min (both of those: 9 k-points) on 16 vCPUs (AMD EPYC), summing to 20 min.", "r²SCAN single point, 2 runs (30 atoms): 21 s (36 k-points) and 25 s (48 k-points) on 4 vCPUs (AMD EPYC).", "Together these used 13 vCPU-hours.", "Its runs, timed or not, include those on the perfect crystal, but not any shared ones behind its element's energy."]}}